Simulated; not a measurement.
{"material": "Pnma TiB(101) on P4₂/n Ag₄SiO₄(101)", "family": "metals on semiconductors and insulators", "design": {"substrate": "Ag4SiO4", "film": "TiB", "fit": 1}, "method": "One abrupt interface between two stoichiometric slabs in vacuum, at 0 K, with the film strained to the substrate. Indices are on the axes of each space group's standard setting. Each crystal was relaxed beforehand in r²SCAN+rVV10 in VASP. The learned potential PET-MAD ranked its faces and endings, and with D3 chose the arrangement, and but for magnetic metals and some other magnets set the film's thinning and inner displacements and each slab's far face, which DFT holds as they are. r²SCAN+rVV10 in our DFT code (PAW, 480 eV, dipole correction) relaxed up to 6 Å on each side of the interface, and the same atoms of each slab alone, for up to three pairs of endings. The values are those of the pair with the highest work of separation less the cost of its two cuts, which is the potential's less what the bare slabs gain in DFT. Band edges are those of the unstrained bulk crystals in HSE06, plus any spin–orbit shift from r²SCAN in VASP, lined up by the atoms' potentials in each slab's middle, and followed to the interface along any field there.", "check_against_measurements": {"summary": "The barriers were compared with published measurements on 249 pairs, whatever face was measured and with a pair's two barriers related by its measured gap, and were 0.45 eV off for electrons and 0.53 for holes (root mean square), with the largest misses on wide gaps. Their differences between two substrates under one metal beat predicting none, though for electrons only narrowly without the gaps of over 5 eV, but those between two metals on one substrate didn't: they were 0.44 eV off against 0.38, though 70% of those measured at 0.2 eV or more had the right sign. The works were compared with those of 62 pairs, mostly from liquid drops on ceramics or glass and then raised by 28% (the median by which the solid metals' calculated surface energies exceed their liquids' measured surface tensions), and were 0.76 J/m² too high on average, most of all on nitrides, SiC and diamond, and their differences were worse than predicting none (1.04 against 0.54 J/m²). The dipole is unchecked. Where two metals' barriers were calculated to differ by 0.65 eV or more, the measured difference was typically a third of that, so a ranking of metals is the calculation's, and may not hold in real contacts. The 25 electron barriers that were calculated at 0.6 eV or less, with 1.5 eV or more for holes, were 0.5 eV too low on average. About a fifth of the library was added after this comparison: most of its magnets, ordered alloys and semimetals, every crystal of over 24 atoms, and those with Pr, Nd or a noble gas. Eleven electron barriers with those metals, seven of them Cr's, were then 0.77 eV off, or 0.43 without Cr on BN, which was 2.2 eV too low. Three more were stopped unfinished.", "properties": {"electron barrier": {"bar": "missed, with an error in a change of substrate of 0.63 eV, against a bar of 0.40 and 1.31 for predicting no change", "least_change_taken_as_resolved": "0.65 eV"}, "hole barrier": {"bar": "missed, with an error in a change of substrate of 0.80 eV, against a bar of 0.40 and 1.71 for predicting no change", "least_change_taken_as_resolved": "0.8 eV"}}, "failed": {"a barrier's change between two metals on one substrate": "an error of 0.44 eV, against a bar of 0.40 and 0.38 for predicting no change", "work of separation": "an error in a change of 1.04 J/m², against a bar of 0.45 and 0.54 for predicting no change"}}, "known_limit": "Against measurements of liquid metals on crystals with a gap, this method's works of separation did worse than predicting no change. They are those of ideal, clean faces, and can be many times the measured ones, above all on diamond, SiC and nitrides.", "warnings": ["Nothing tests how far the two crystals would react in time, or whether this interface could be grown. Other faces, endings or oxygen contents can give very different values."], "caution": "Some of these results are doubtful; see the notes after them.", "substrate": {"formula": "Ag4SiO4", "space_group": "P4_2/n", "lattice_lengths_A": [7.396, 7.396, 4.676], "face": "(101)", "cells_in_the_ending": 1, "outer_planes_before_relaxing": "AgO, Ag at 0.3 Å, AgO at 0.8 Å, AgO at 1.2 Å", "on_the_relaxed_bare_face": "each element's outermost atom lies at a depth of 0.0 Å for O, 0.4 Å for Ag and 1.2 Å for Si", "hse06_gap_eV": 1.8, "r2scan_rvv10_gap_without_spin_orbit_coupling_eV": 0.93, "spin_orbit_coupling_included": true, "bare_ionisation_energy_eV": 6.22, "bare_electron_affinity_eV": 4.42}, "film": {"formula": "TiB", "space_group": "Pnma", "lattice_lengths_A": [6.101, 3.047, 4.554], "face": "(101)", "cells_in_the_ending": 1, "outer_planes_before_relaxing": "Ti, Ti at 0.4 Å, TiB at 1.4 Å, B at 1.8 Å", "on_the_relaxed_bare_face": "each element's outermost atom lies at a depth of 0.0 Å for Ti and 1.6 Å for B", "note": "The lattice lengths are the unstrained crystal's, and the bare levels the strained film's.", "bare_work_function_eV": 3.97}, "fit": "3 cells of TiB(101) on 1 of Ag₄SiO₄(101), with [10-1] along [010], in 64.7 Å² and 204 atoms; the film is strained by −2.8% and −4.3% in the plane and +1.5% along its normal", "values": {"electron_barrier_eV": 0.36, "hole_barrier_eV": 1.44, "work_of_separation_J_per_m2": 4.69, "shortest_distance_across_A": 2.01, "interface_dipole_eV": -0.81}, "standard_errors": {}, "definitions": {"electron_barrier_eV": "The substrate's conduction edge less the Fermi level.", "hole_barrier_eV": "The Fermi level less the substrate's valence edge.", "work_of_separation_J_per_m2": "The energy to part the interface into two relaxed slabs, with the film still strained.", "shortest_distance_across_A": "The shortest distance between an atom of the substrate and one of the film.", "interface_dipole_eV": "How far joining raises the film's levels against the substrate's, from where a common vacuum level puts them."}, "search": ["the learned potential PET-MAD, with D3's dispersion, relaxed 96 placings of 6 pairs of endings, and has a work of separation of 5.15 J/m² for this one", "Ag₄SiO₄ ends, before relaxing and in one cell of its face, in AgO, Ag at 0.3 Å, AgO at 0.8 Å, AgO at 1.2 Å", "TiB ends, before relaxing and in one cell of its face, in Ti, Ti at 0.4 Å, TiB at 1.4 Å, B at 1.8 Å"], "other_endings": ["in the same DFT with TiB ending in Ti, TiB at 1.0 Å, B at 1.4 Å, B₂ at 2.0 Å, which ranks 0.86 J/m² behind: electron barrier 0.52 eV, hole barrier 1.27 eV, dipole −1.51 eV and work of separation 3.92 J/m², with a bare work function of 3.44 eV for TiB and Ti–O nearest across (its joined cell's furthest atom, of O, moved 2.49 Å; less sure, for a rearranged joined cell, a rearranged bare slab and the start of a reaction or of mixing)", "in the same DFT with Ag₄SiO₄ ending in Ag, AgO at 0.8 Å, AgO at 1.3 Å, AgO at 1.7 Å and TiB ending in TiB, B at 0.5 Å, B₂ at 1.1 Å, Ti at 1.5 Å, which ranks 1.38 J/m² behind: electron barrier 0.23 eV, hole barrier 1.57 eV, dipole −0.94 eV and work of separation 3.38 J/m², with a bare ionisation energy of 6.32 eV for Ag₄SiO₄, a bare work function of 3.81 eV for TiB and B–O nearest across (its joined cell's furthest atom, of Ag, moved 2.58 Å; less sure, for charge in r²SCAN's own bands, a rearranged joined cell and a rearranged bare slab)"], "bonding": "shortest distance across 2.01 Å (Ti–O, the film's atom first); contacts within 1.17 times their covalent radii and 0.7 Å of both atoms' shortest: Ti–O 20.1 per nm² at 2.01–2.26 Å, Ti–Ag 6.2 per nm² at 2.67–2.96 Å, Ti–Si 1.5 per nm² at 2.70 Å", "structure": {"cell_A": [[7.396, 0.0, 0.0], [0.0, 8.75, 0.0], [0.0, 0.0, 50.4]], "symbols": "Ag O Ag O Ag Ag O O Si Si O O Ag Ag O Ag O Ag Ag O Ag O Ag Ag O O Si Si O O Ag Ag O Ag O Ag Ag O Ag O Ag Ag O O Si Si O O Ag Ag O Ag O Ag Ag O Ag O Ag Ag O O Si Si O O Ag Ag O Ag O Ag Ag O Ag O Ag Ag O O Si Si O O Ag Ag O Ag O Ag Ag O Ag O Ag Ag O O Si Si O O Ag Ag O Ag O Ag Ti B B B B Ti Ti Ti Ti B B B B Ti Ti Ti Ti B B B B Ti Ti Ti Ti B B B B Ti Ti Ti Ti B B B B Ti Ti Ti Ti B B B B Ti Ti Ti Ti B B B B Ti Ti Ti Ti B B B B Ti Ti Ti Ti B B B B Ti Ti Ti Ti B B B B Ti Ti Ti Ti B B B B Ti Ti Ti Ti B B B B Ti Ti Ti", "substrate_atoms": 108, "positions_from_the_learned_potential_A": [[5.05, 5.01, 6.74], [0.76, 3.26, 6.5], [1.62, 1.44, 6.68], [2.46, 8.32, 6.86], [4.14, 2.47, 7.45], [0.98, 6.98, 7.44], [4.98, 0.31, 7.36], [7.09, 5.39, 7.76], [0.15, 3.79, 7.89], [3.74, 8.16, 7.89], [4.18, 6.6, 8.02], [6.18, 2.99, 8.32], [2.92, 4.98, 8.59], [6.53, 0.44, 8.77], [1.25, 3.72, 9.12], [2.34, 1.92, 9.48], [3.21, 8.69, 9.37], [6.15, 6.16, 9.59], [5.09, 3.38, 10.13], [0.45, 0.69, 10.42], [1.32, 7.49, 10.53], [2.42, 5.73, 10.88], [4.53, 0.24, 10.99], [0.8, 4.44, 11.42], [4.97, 6.5, 11.35], [6.9, 2.8, 11.78], [0.0, 1.25, 11.89], [3.7, 5.62, 11.89], [4.19, 4.06, 12.0], [6.14, 0.33, 12.41], [2.9, 2.44, 12.41], [6.59, 6.61, 12.74], [1.26, 1.17, 12.94], [2.41, 8.17, 13.27], [3.21, 6.19, 13.34], [6.11, 3.59, 13.6], [4.99, 0.78, 14.13], [0.49, 6.93, 14.39], [1.29, 4.95, 14.46], [2.44, 3.2, 14.79], [4.5, 6.51, 14.99], [0.8, 1.93, 15.32], [4.95, 4.03, 15.32], [6.9, 0.3, 15.73], [0.0, 7.5, 15.84], [3.7, 3.12, 15.84], [4.19, 1.56, 15.95], [6.14, 6.59, 16.36], [2.9, 8.69, 16.37], [6.59, 4.11, 16.7], [1.26, 7.42, 16.89], [2.41, 5.67, 17.22], [3.21, 3.69, 17.3], [6.11, 1.09, 17.55], [4.99, 7.03, 18.08], [0.49, 4.43, 18.34], [1.29, 2.45, 18.41], [2.44, 0.7, 18.75], [4.5, 4.01, 18.94], [0.8, 8.18, 19.27], [4.95, 1.53, 19.27], [6.9, 6.55, 19.68], [0.0, 5.0, 19.79], [3.7, 0.62, 19.79], [4.19, 7.82, 19.91], [6.14, 4.09, 20.31], [2.9, 6.19, 20.32], [6.59, 1.61, 20.65], [1.26, 4.92, 20.84], [2.41, 3.17, 21.18], [3.21, 1.19, 21.25], [6.11, 7.34, 21.51], [4.99, 4.53, 22.03], [0.49, 1.93, 22.29], [1.29, 8.7, 22.36], [2.44, 6.95, 22.7], [4.5, 1.51, 22.89], [0.8, 5.68, 23.22], [4.95, 7.79, 23.23], [6.9, 4.06, 23.63], [0.0, 2.5, 23.75], [3.7, 6.87, 23.75], [4.19, 5.32, 23.86], [6.15, 1.59, 24.33], [2.88, 3.77, 24.48], [6.94, 8.12, 24.43], [1.26, 2.43, 24.83], [2.34, 0.61, 25.02], [3.27, 7.4, 25.26], [6.11, 5.54, 25.27], [4.75, 2.03, 26.15], [6.91, 8.05, 27.57], [1.2, 6.45, 25.9], [2.6, 4.87, 28.51], [5.07, 7.83, 26.46], [0.51, 3.96, 26.59], [4.66, 4.51, 26.67], [6.87, 2.0, 27.62], [6.78, 0.63, 28.44], [4.19, 4.8, 28.12], [4.58, 3.56, 29.22], [5.27, 0.57, 29.19], [2.31, 2.01, 27.51], [0.15, 6.26, 28.81], [0.5, 0.56, 29.74], [2.57, 8.03, 27.65], [4.64, 6.13, 29.08], [7.32, 3.55, 29.19], [3.68, 6.36, 43.9], [5.24, 4.91, 43.57], [1.46, 6.36, 43.27], [2.19, 4.9, 42.99], [5.61, 6.36, 42.81], [7.34, 4.91, 42.59], [4.29, 4.9, 41.51], [1.99, 6.36, 41.11], [6.36, 6.36, 40.3], [0.67, 4.91, 39.98], [4.1, 6.36, 39.75], [4.92, 4.9, 39.24], [0.9, 6.36, 39.04], [2.63, 4.9, 38.76], [6.99, 4.91, 37.87], [4.65, 6.36, 37.46], [1.61, 6.37, 36.58], [3.33, 4.91, 36.29], [6.73, 6.36, 36.07], [0.17, 4.91, 35.58], [3.56, 6.36, 35.35], [5.28, 4.91, 35.09], [2.25, 4.91, 34.16], [7.34, 6.38, 33.81], [4.24, 6.38, 32.88], [6.0, 4.91, 32.72], [1.99, 6.38, 32.32], [2.83, 4.91, 31.81], [6.21, 6.38, 31.83], [0.52, 4.93, 31.4], [5.08, 4.91, 30.66], [2.67, 6.31, 30.03], [3.68, 0.53, 43.9], [5.24, 7.82, 43.57], [1.46, 0.53, 43.27], [2.19, 7.82, 42.99], [5.61, 0.53, 42.81], [7.34, 7.82, 42.59], [4.29, 7.82, 41.51], [1.99, 0.53, 41.11], [6.36, 0.53, 40.3], [0.67, 7.82, 39.98], [4.1, 0.53, 39.75], [4.92, 7.82, 39.24], [0.9, 0.53, 39.04], [2.63, 7.82, 38.76], [6.99, 7.83, 37.87], [4.65, 0.52, 37.46], [1.61, 0.53, 36.58], [3.33, 7.82, 36.29], [6.73, 0.53, 36.07], [0.16, 7.82, 35.58], [3.56, 0.53, 35.35], [5.28, 7.82, 35.08], [2.25, 7.82, 34.16], [7.34, 0.53, 33.8], [4.22, 0.53, 32.87], [5.97, 7.82, 32.7], [1.98, 0.53, 32.35], [2.81, 7.83, 31.78], [6.17, 0.53, 31.87], [0.48, 7.85, 31.31], [5.0, 7.8, 30.5], [2.5, 0.54, 30.04], [3.68, 3.45, 43.9], [5.24, 1.99, 43.57], [1.46, 3.45, 43.27], [2.19, 1.99, 42.99], [5.61, 3.45, 42.81], [7.34, 1.99, 42.59], [4.29, 1.99, 41.51], [1.99, 3.45, 41.11], [6.36, 3.45, 40.3], [0.67, 1.99, 39.98], [4.1, 3.45, 39.75], [4.92, 1.99, 39.24], [0.9, 3.45, 39.04], [2.63, 1.99, 38.76], [6.99, 1.99, 37.87], [4.65, 3.44, 37.46], [1.61, 3.45, 36.58], [3.33, 1.99, 36.29], [6.73, 3.45, 36.07], [0.16, 1.99, 35.58], [3.56, 3.45, 35.35], [5.28, 1.99, 35.09], [2.25, 1.99, 34.16], [7.34, 3.44, 33.81], [4.24, 3.44, 32.89], [5.97, 1.99, 32.7], [1.98, 3.44, 32.34], [2.81, 1.99, 31.8], [6.21, 3.43, 31.84], [0.49, 1.95, 31.37], [4.97, 2.0, 30.55], [2.64, 3.5, 30.06]], "relaxed_positions_A": [[5.05, 5.01, 6.74], [0.76, 3.26, 6.5], [1.62, 1.44, 6.68], [2.46, 8.32, 6.86], [4.14, 2.47, 7.45], [0.98, 6.98, 7.44], [4.98, 0.31, 7.36], [7.09, 5.39, 7.76], [0.15, 3.79, 7.89], [3.74, 8.16, 7.89], [4.18, 6.6, 8.02], [6.18, 2.99, 8.32], [2.92, 4.98, 8.59], [6.53, 0.44, 8.77], [1.25, 3.72, 9.12], [2.34, 1.92, 9.48], [3.21, 8.69, 9.37], [6.15, 6.16, 9.59], [5.09, 3.38, 10.13], [0.45, 0.69, 10.42], [1.32, 7.49, 10.53], [2.42, 5.73, 10.88], [4.53, 0.24, 10.99], [0.8, 4.44, 11.42], [4.97, 6.5, 11.35], [6.9, 2.8, 11.78], [0.0, 1.25, 11.89], [3.7, 5.62, 11.89], [4.19, 4.06, 12.0], [6.14, 0.33, 12.41], [2.9, 2.44, 12.41], [6.59, 6.61, 12.74], [1.26, 1.17, 12.94], [2.41, 8.17, 13.27], [3.21, 6.19, 13.34], [6.11, 3.59, 13.6], [4.99, 0.78, 14.13], [0.49, 6.93, 14.39], [1.29, 4.95, 14.46], [2.44, 3.2, 14.79], [4.5, 6.51, 14.99], [0.8, 1.93, 15.32], [4.95, 4.03, 15.32], [6.9, 0.3, 15.73], [0.0, 7.5, 15.84], [3.7, 3.12, 15.84], [4.19, 1.56, 15.95], [6.14, 6.59, 16.36], [2.9, 8.69, 16.37], [6.59, 4.11, 16.7], [1.26, 7.42, 16.89], [2.41, 5.67, 17.22], [3.21, 3.69, 17.3], [6.11, 1.09, 17.55], [4.99, 7.03, 18.08], [0.49, 4.43, 18.34], [1.29, 2.45, 18.41], [2.44, 0.7, 18.75], [4.5, 4.01, 18.94], [0.8, 8.18, 19.27], [4.95, 1.53, 19.27], [6.9, 6.55, 19.68], [0.0, 5.0, 19.79], [3.7, 0.62, 19.79], [4.19, 7.82, 19.91], [6.14, 4.09, 20.31], [2.9, 6.19, 20.32], [6.59, 1.61, 20.65], [1.26, 4.92, 20.84], [2.41, 3.17, 21.18], [3.21, 1.19, 21.25], [6.11, 7.34, 21.51], [4.99, 4.53, 22.03], [0.49, 1.93, 22.29], [1.29, 8.7, 22.36], [2.44, 6.95, 22.7], [4.5, 1.51, 22.89], [0.8, 5.68, 23.22], [4.95, 7.79, 23.23], [6.9, 4.06, 23.63], [0.0, 2.5, 23.75], [3.7, 6.87, 23.75], [4.19, 5.32, 23.86], [6.16, 1.58, 24.33], [2.87, 3.8, 24.53], [6.95, 8.11, 24.49], [1.26, 2.42, 24.82], [2.34, 0.6, 25.09], [3.26, 7.38, 25.25], [6.11, 5.55, 25.3], [4.76, 2.07, 26.13], [6.9, 8.06, 27.54], [1.24, 6.37, 25.9], [2.57, 4.87, 28.53], [4.99, 7.89, 26.51], [0.49, 3.9, 26.56], [4.62, 4.52, 26.67], [6.83, 2.01, 27.59], [6.78, 0.65, 28.42], [4.15, 4.8, 28.13], [4.56, 3.57, 29.23], [5.3, 0.57, 29.2], [2.36, 2.02, 27.54], [0.16, 6.29, 28.84], [0.51, 0.59, 29.72], [2.44, 8.03, 27.71], [4.61, 6.15, 29.07], [7.3, 3.56, 29.18], [3.71, 6.38, 43.94], [5.28, 4.92, 43.6], [1.49, 6.38, 43.31], [2.23, 4.92, 43.03], [5.65, 6.38, 42.85], [7.38, 4.92, 42.63], [4.33, 4.92, 41.55], [2.03, 6.38, 41.15], [6.39, 6.38, 40.34], [0.7, 4.92, 40.02], [4.13, 6.38, 39.78], [4.96, 4.92, 39.28], [0.93, 6.38, 39.08], [2.67, 4.92, 38.8], [7.02, 4.93, 37.91], [4.68, 6.37, 37.5], [1.64, 6.38, 36.61], [3.36, 4.92, 36.33], [6.76, 6.38, 36.11], [0.2, 4.92, 35.6], [3.59, 6.38, 35.39], [5.32, 4.92, 35.12], [2.28, 4.93, 34.19], [7.36, 6.39, 33.83], [4.26, 6.39, 32.9], [6.01, 4.93, 32.73], [2.0, 6.4, 32.37], [2.83, 4.92, 31.85], [6.24, 6.41, 31.84], [0.53, 4.94, 31.44], [5.15, 4.94, 30.63], [2.7, 6.33, 30.04], [3.71, 0.55, 43.94], [5.28, 7.84, 43.6], [1.49, 0.55, 43.31], [2.23, 7.84, 43.03], [5.65, 0.55, 42.85], [7.38, 7.84, 42.63], [4.33, 7.84, 41.55], [2.03, 0.55, 41.15], [6.39, 0.55, 40.34], [0.7, 7.84, 40.02], [4.13, 0.54, 39.78], [4.96, 7.84, 39.28], [0.93, 0.55, 39.08], [2.67, 7.84, 38.8], [7.02, 7.84, 37.91], [4.68, 0.54, 37.5], [1.64, 0.55, 36.61], [3.36, 7.84, 36.33], [6.76, 0.55, 36.11], [0.2, 7.84, 35.6], [3.59, 0.55, 35.39], [5.32, 7.84, 35.11], [2.28, 7.84, 34.19], [7.34, 0.55, 33.82], [4.23, 0.55, 32.91], [5.98, 7.84, 32.72], [1.99, 0.54, 32.38], [2.82, 7.84, 31.81], [6.17, 0.54, 31.87], [0.5, 7.86, 31.33], [5.02, 7.82, 30.52], [2.51, 0.56, 30.05], [3.71, 3.46, 43.94], [5.28, 2.01, 43.6], [1.49, 3.46, 43.31], [2.23, 2.0, 43.03], [5.65, 3.46, 42.85], [7.38, 2.01, 42.63], [4.33, 2.0, 41.55], [2.03, 3.46, 41.15], [6.39, 3.46, 40.34], [0.7, 2.01, 40.02], [4.13, 3.46, 39.78], [4.96, 2.0, 39.28], [0.93, 3.46, 39.08], [2.67, 2.0, 38.8], [7.02, 2.01, 37.91], [4.68, 3.46, 37.5], [1.64, 3.47, 36.61], [3.36, 2.01, 36.33], [6.76, 3.46, 36.11], [0.2, 2.0, 35.6], [3.59, 3.46, 35.38], [5.32, 2.01, 35.11], [2.28, 2.0, 34.19], [7.35, 3.45, 33.83], [4.26, 3.46, 32.92], [5.98, 2.0, 32.72], [1.99, 3.46, 32.38], [2.81, 2.01, 31.83], [6.23, 3.45, 31.85], [0.51, 1.98, 31.38], [4.99, 2.02, 30.56], [2.63, 3.53, 30.08]], "largest_force_eV_per_A": 0.018}, "notes_on_the_results": {"warnings": ["The joined cell has rearranged, moving an atom of O in Ag₄SiO₄ by 2.0 Å, and another search could end elsewhere.", "The crystals have begun to react or mix, and the values include that. These atoms have lost at least half of their shortest bonds to their own crystal, and are bonded to the other: 2 Ag of Ag₄SiO₄ (from O to Ti).", "Alone, the slab of Ag₄SiO₄ has rearranged, moving an atom of O by 1.7 Å. Its bare levels are that slab's, and the work is measured against it.", "The calculated cell of Ag₄SiO₄ differs in shape from its measured one by over 5%, so the fit and the strains may not be the real crystal's."]}, "run_times": ["structure search with the learned potential PET-MAD and D3 (204 atoms): 1,148 s on 16 vCPUs (AMD EPYC).", "r²SCAN+rVV10 potentials and edges of a bulk crystal in our DFT code (18 atoms): 8 s on 16 vCPUs (AMD EPYC).", "HSE06 band edges of a bulk crystal in our DFT code (18 atoms): 10 s on 16 vCPUs (AMD EPYC).", "r²SCAN+rVV10 relaxation of a slab in our DFT code, 8 runs (96 to 204 atoms): 70 to 827 s each on 16 vCPUs (AMD EPYC).", "r²SCAN+rVV10 single point of a slab in our DFT code, 8 runs (96 to 204 atoms): 38 to 1,467 s each on 16 vCPUs (AMD EPYC, Intel Xeon)."]}